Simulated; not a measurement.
{"formula": "LaPdSb2", "space_group": "P4/nmm", "property": "electron–phonon coupling and superconductivity", "method": {"name": "Harmonic phonons and their coupling to the electrons by linear response in PBEsol, with spin–orbit coupling, and then the isotropic Eliashberg equations, with an assumed μ* of 0.13, the conventional value (arXiv:cond-mat/9604124), which we take at the phonons' root mean square energy", "program": "dft", "known_error": "In our tests on 11 heavy superconductors it gave 0.4 to 3.4 times the measured transition temperatures, and typically 0.8 times."}, "notes": ["The mesh of phonons stands for a supercell 13 Å wide. The electrons' smearing of 0.4 eV, with which the phonons were calculated, can hide a weak charge-density wave. For the sums over the Fermi surface, the phonons and their coupling were interpolated onto a much denser mesh.", "Our own script gets the gap at 0 K, which is Δ and not 2Δ, from the isotropic transition by Mitrović's fit, the coherence length from that gap, and the penetration depth from λ and the plasma energy, as means over directions for a crystal without defects.", "It's in PBEsol since we don't run r²SCAN's linear response with spin–orbit coupling."], "caution": "Some of these results are doubtful; see the notes after them.", "structure": {"origin_choice": 2, "cell": {"a": 4.502, "c": 10.105}, "sites": [["La", "2c", 0.25, 0.25, 0.2492], ["Pd", "2a", 0.75, 0.25, 0], ["Sb", "2b", 0.75, 0.25, 0.5], ["Sb", "2c", 0.25, 0.25, 0.8557]], "relaxed_in": "r²SCAN+rVV10", "starting_structure": "a calculated one from the Materials Project"}, "values": {"electron_phonon_coupling_lambda": 1.49, "lambda_by_the_element_that_moves": {"La": 0.19, "Pd": 0.62, "Sb": 0.68}, "three_lowest_branches_share_of_lambda_percent": 66, "most_strongly_coupled_share_of_the_zone_that_gives_half_of_lambda_percent": 33, "superconducting_temperature_K": 6.0, "superconducting_temperature_at_other_mu_star_K": {"0.10": 6.9, "0.16": 5.2}, "superconducting_temperature_anisotropic_K": 6.3, "superconducting_temperature_by_mcmillans_formula_K": 5.9, "superconducting_temperature_by_allen_and_dynes_formula_K": 6.6, "superconducting_gap_meV": 1.1, "gap_spread_percent": 59, "london_penetration_depth_nm": 89, "coherence_length_nm": 29, "sommerfeld_coefficient_with_phonon_enhancement_mJ_per_K2_per_mol_of_formula_units": 18, "states_of_both_spins_at_fermi_level_per_eV_per_atom": 0.77, "plasma_energy_eV": 3.5, "root_mean_square_fermi_speed_1e6_m_per_s": 0.39, "coupling_weighted_logarithmic_mean_phonon_energy_meV": 4.9, "coupling_weighted_root_mean_square_phonon_energy_meV": 8.1, "lambda_times_mean_square_phonon_energy_meV2": 98, "phonon_energy_below_which_half_of_lambda_lies_meV": 3.7, "highest_phonon_energy_meV": 21}, "ground_state": {"method": "r²SCAN+rVV10", "program": "dft", "energy_above_hull_meV_per_atom": 10, "magnetic_order": "none"}, "notes_on_the_results": {"notes": ["The values aren't for the structure given, but for the one to which it relaxes again in PBEsol without dispersion forces or spin–orbit coupling, where its volume is 3.0% smaller.", "The density of states is averaged over much less than 0.1 eV, and a mean over that range differs from it.", "Phonons under 3.7 meV give half of λ. Phonons this soft may be real, or too soft. In our test, r²SCAN gave Cd such phonons, and over twice its measured λ.", "The anisotropic transition temperature is from equations that let the gap vary over the Fermi surface, and follow the density of states away from the Fermi level. At a quarter of that temperature, the middle 90% of the states at the Fermi level have gaps of 0.75 to 1.42 meV, a spread of 59% of their mean.", "With an eighth of the points on the mesh for the Fermi surface, λ comes out within 1%, and the transition within 0.1 K. The density of states on the mesh for the Fermi surface is 4% below the converged one, so λ is probably about as much too low. The figure that is given for the states at the Fermi level is the converged one, and not the mesh's. The phonons' own mesh wasn't refined. At q = (0, 0, 0.5), q = (0.5, 0, 0.5) and q = (0.5, 0.5, 0.5) in the reciprocal axes of the cell that is given, where a distortion would double the primitive cell, the phonons are merely interpolated, so an instability there could be missed.", "Its λ is over 1.3, and one so large is often overstated. In our test, three compounds with one got about two to three times the λ that measurements give. Spin fluctuations are left out, and if they are strong here they would lower the transition, or remove it."]}, "run_times": {"this_property": ["PBEsol single point, 2 runs (8 atoms): 7 s (75 k-points) and 13 s (432 k-points) on 4 vCPUs (AMD EPYC).", "PBEsol relaxation, 2 runs (8 atoms): 20 s (192 k-points, 6 steps) and 24 s (432 k-points, 4 steps) on 4 vCPUs (AMD EPYC).", "PBEsol+SOC DFPT electron–phonon coupling with its ground state, Boltzmann resistivity and Eliashberg equations (8 atoms, 216 k-points, 8-point q-mesh, 4,096-point fine k- and q-mesh): 86 min on 60 vCPUs (Intel Xeon).", "Together these used 87 vCPU-hours."]}}